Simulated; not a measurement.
{"title": "First ligand exchange, on hydroxylated bixbyite In₂O₃(111), with 3.4 bridging OH per nm²: SnMe(NMe₂)₃ binds at O–H and loses NMe₂ as HNMe₂", "sort": "first ligand exchange", "process": "Steps of this sort occur in a precursor's half-cycle of atomic layer deposition. These molecules and this surface are one of many combinations that were calculated for comparison, and need not be a working process.", "equation": "O–H* + SnMe(NMe₂)₃ → O–SnMe(NMe₂)₂* + HNMe₂", "notation": "A star marks what is bound to the surface. Me is methyl and NMe₂ is dimethylamido.", "surface": "hydroxylated bixbyite In₂O₃(111), with 3.4 bridging OH per nm²", "molecules": ["SnMe(NMe₂)₃, tris(dimethylamido)(methyl)tin", "HNMe₂, dimethylamine"], "series": [{"series": "on several surfaces: SnMe(NMe₂)₃ binds at X–H and loses NMe₂ as HNMe₂", "what_changes": "the surface", "here": "hydroxylated bixbyite In₂O₃(111), with 3.4 bridging OH per nm²"}, {"series": "on hydroxylated bixbyite In₂O₃(111), with 3.4 bridging OH per nm²: a precursor of Sn binds at O–H and loses NMe₂ as HNMe₂", "what_changes": "the rest of the precursor", "here": "SnMe(NMe₂)₃"}], "method": {"slab": "The slab was cut from the bulk crystal, with 3 trilayers, of which the lowest is held. Water was split on it, at places that were sought with the learned potential PET-MAD and ranked in r²SCAN+rVV10. Its back has the same ending, which is held too. The cell has r²SCAN+rVV10's own lattice constants. For this record DFT relaxed all but the 49 held atoms of the slab's 138 (In₄₈H₁₂O₇₈), in a periodic cell of 14.32 by 14.32 Å at 120° (1.78 nm²) that is 30 Å high.", "dft": "Plane-wave PAW DFT in our DFT code, with a cutoff of 540 eV (around which the plane waves fade out), the Γ point alone, Gaussian smearing of 0.01 eV and a dipole correction. Each gas is one molecule in a box, at the same cutoff. Structures were converged on r²SCAN+rVV10's own forces, to 0.03 eV/Å unless a doubt says otherwise, by our optimiser, in which a learned potential only chooses the next point. Each energy is then a single point with a search for lower electronic states, magnetic ones included. The values in HSE06-D3(BJ), rev-vdW-DF2 and RPBE are such single points on r²SCAN+rVV10's structures, and not those methods' own minima or saddles. RPBE has no dispersion term, so can put a state that dispersion binds, as it does a large adsorbed molecule, far too high.", "search": "Paths were searched with the potential PET-MAD (PET-MAD-S 1.6, learned from r²SCAN without spin), with D3(BJ) added. From 28 choices of reacting atoms it relaxed 274 poses with the bonds half made, tried to climb from 34 of them to saddles, and drove the bonds from 20 other starts, and found 38 paths, repeats included. The choices were of these sorts: at an OH bonded to two In, with that group's own hydrogen; at an OH bonded to three In, with that group's own hydrogen; at an OH bonded to three In, with the proton of a neighbour, an OH bonded to three In; at an OH bonded to three In, with the proton of a neighbour, an OH bonded to two In; at an OH bonded to two In, with the proton of a neighbour, an OH bonded to three In; at an O atom bonded to three In, with the proton of a neighbour, an OH bonded to two In; at an OH bonded to two In, with that group's own hydrogen, from a start that also touches an O atom bonded to four In; at an OH bonded to three In, with that group's own hydrogen, from a start that also touches an OH bonded to three In; and 2 more. A second learned potential made 192 further searches for saddles and relaxed 200 poses of the adsorbed gas. 5 of the lowest paths were then tried in DFT. The record gives one that runs downhill from the gas if there is one, and otherwise the lowest, preferring those without side reactions. Each saddle has a negative curvature in DFT, and was followed down on both sides. A lower path, or another reaction altogether, may exist. Any barrier between the gas and the path's start wasn't searched for in DFT.", "zero_point_terms": "They are harmonic, from the vibrations of 15 atoms at and around the reacting bonds, with all the others held. Each is for r²SCAN+rVV10's own states, and needn't suit a method whose value is between others. None is given for a value whose free molecule isn't wholly among those atoms.", "warnings": "The optimiser's points go through the program's interface for dynamics, which can warn of a trajectory's energy whenever the search jumps to an unrelated structure. A real change of electronic state at a given structure shows against its single point, and is then listed as a doubt."}, "known_errors": ["This sort of step missed our check against measurements. Against 4 measured apparent activation energies, of silanes with silica's OH and of water with Al–CH₃, with zero-point terms added, r²SCAN+rVV10 was off by 0.27 eV on average (31% of their mean size), and too low in 2. On the same structures the error was 0.26 eV (30%) in HSE06-D3(BJ), 0.28 eV (33%) in rev-vdW-DF2, 0.48 eV (56%) in RPBE. Of 5 differences over 0.3 eV between those cases, r²SCAN+rVV10 had the right sign in 3, and was off by 0.45 eV (55%) on average. One reference was measured in supercritical CO₂, and one is our slope through two measured rates. No barrier of a metal precursor, or on a nitride, was checked. As a rough test of energies, one molecule's ligand exchanges in r²SCAN+rVV10 released this share of a whole cycle's measured heat, which includes the film's condensation: 72% for Al₂O₃.", "In 97 random steps of this kind, searched with one potential, a second search with twice the tries found a path more than 0.1 eV lower, or one with no barrier, in 16, where barriers averaged 0.9 eV. Three slower ones hadn't ended, and neither search can find a mechanism that wasn't among its routes.", "On our structures, mostly of non-metals, VASP's single points repeated 133 of r²SCAN+rVV10's barriers to 0.008 eV on average (1% of their mean size), and 159 reaction energies to 0.012 eV (1%). A finer k-mesh moved such values by under 0.01 eV on average (under 1%), and by 0.17 eV at most.", "Energies are electronic ones, extrapolated to no smearing, with no zero-point, thermal or entropy terms and no spin–orbit coupling. They hold for this slab and coverage, and the slab's size wasn't varied for this case."], "doubts": ["Some of these results are doubtful; see the notes after them."], "reacting_bonds": {"site_and_mechanism": "at an OH bonded to two In, with the proton of a neighbour, an OH bonded to three In", "bonds_to_form": ["H134–N145", "Sn139–O130"], "bonds_to_break": ["O128–H134"], "bonds_free_to_break_or_stay": ["Sn139–N145"]}, "outcome": "Two saddles were found on the path. The path's largest rise is from the path's end to the products apart.", "values": [{"quantity": "barrier", "definition": "The energy of saddle 2 less that of intermediate 1. It's the path's largest rise from a minimum to a later saddle.", "eV": {"r²SCAN+rVV10": 0.12, "HSE06-D3(BJ)": 0.12, "rev-vdW-DF2": 0.13, "RPBE": 0.19}, "agreement": "The slab's 3 methods with dispersion span 0.01 eV, or 8% of r²SCAN+rVV10's value.", "zero_point_term_to_add_eV": {"r²SCAN+rVV10": 0.0}}, {"quantity": "saddle's energy from the gas", "definition": "The energy of saddle 2 less that of the reactants apart. It's negative where the saddle lies below the gas's level.", "eV": {"r²SCAN+rVV10": -1.66, "HSE06-D3(BJ)": -1.53, "rev-vdW-DF2": -1.2, "RPBE": 1.35}, "agreement": "The slab's 3 methods with dispersion agree on the sign, and span 0.46 eV, or 28% of r²SCAN+rVV10's value. RPBE, without dispersion, has the opposite sign to r²SCAN+rVV10."}, {"quantity": "reverse barrier", "definition": "The energy of saddle 2 less that of the path's end. It's the largest such rise on the way back from the path's end.", "eV": {"r²SCAN+rVV10": 0.47, "HSE06-D3(BJ)": 0.44, "rev-vdW-DF2": 0.45, "RPBE": 0.52}, "agreement": "The slab's 3 methods with dispersion span 0.03 eV, or 6% of r²SCAN+rVV10's value.", "zero_point_term_to_add_eV": {"r²SCAN+rVV10": -0.04}}, {"quantity": "largest rise", "definition": "Each method's own largest rise from one state to a later one, between the reactants and the products, among the states that it calculated. In r²SCAN+rVV10 it's from the path's end to the products apart.", "eV": {"r²SCAN+rVV10": 0.96, "HSE06-D3(BJ)": 0.83, "rev-vdW-DF2": 0.78, "RPBE": 1.35}, "agreement": "The slab's 3 methods with dispersion span 0.18 eV, or 19% of r²SCAN+rVV10's value."}, {"quantity": "adsorption energy", "definition": "The energy of the path's start less that of the reactants apart. It's negative where the gas binds, before it reacts. Only places near the reacting sites were searched.", "eV": {"r²SCAN+rVV10": -1.75, "HSE06-D3(BJ)": -1.65, "rev-vdW-DF2": -1.23, "RPBE": 1.3}, "agreement": "The slab's 3 methods with dispersion agree on the sign, and span 0.52 eV, or 30% of r²SCAN+rVV10's value. RPBE, without dispersion, has the opposite sign to r²SCAN+rVV10."}, {"quantity": "reaction energy", "definition": "The energy of the products apart less that of the reactants apart. It's negative where the step releases energy. The surface after was relaxed from this path's end, and may not be in its lowest form.", "eV": {"r²SCAN+rVV10": -1.17, "HSE06-D3(BJ)": -1.14, "rev-vdW-DF2": -0.87, "RPBE": 0.62}, "agreement": "The slab's 3 methods with dispersion agree on the sign, and span 0.30 eV, or 26% of r²SCAN+rVV10's value. RPBE, without dispersion, has the opposite sign to r²SCAN+rVV10."}, {"quantity": "reaction energy to the lowest product found", "definition": "The same equation's energy, to the lowest product of a separate search over sites and conformers, which a learned potential proposed and DFT relaxed. No path to that product was calculated. This case's series take this value. Its route or site, before it relaxed: at an OH bonded to two In, with that group's own hydrogen. In it O130 is bonded to Sn139, In115 and In109; Sn139 is bonded to O130, N154, N163 and C140.", "eV": {"r²SCAN+rVV10": -1.83, "HSE06-D3(BJ)": -1.85, "rev-vdW-DF2": -1.54, "RPBE": -0.28}, "agreement": "The slab's 3 methods with dispersion agree on the sign, and span 0.31 eV, or 17% of r²SCAN+rVV10's value. RPBE, without dispersion, has the same sign as r²SCAN+rVV10."}, {"quantity": "reaction energy before anything leaves", "definition": "The energy of the path's end less that of the reactants apart.", "eV": {"r²SCAN+rVV10": -2.13, "HSE06-D3(BJ)": -1.96, "rev-vdW-DF2": -1.65, "RPBE": 0.83}, "agreement": "The slab's 3 methods with dispersion agree on the sign, and span 0.48 eV, or 23% of r²SCAN+rVV10's value. RPBE, without dispersion, has the opposite sign to r²SCAN+rVV10."}, {"quantity": "desorption energy of what leaves", "definition": "The energy of the products apart less that of the path's end. It includes the surface's relaxation afterwards, and no barrier to it was searched for.", "eV": {"r²SCAN+rVV10": 0.96, "HSE06-D3(BJ)": 0.83, "rev-vdW-DF2": 0.78, "RPBE": -0.21}, "agreement": "The slab's 3 methods with dispersion agree on the sign, and span 0.18 eV, or 19% of r²SCAN+rVV10's value. RPBE, without dispersion, has the opposite sign to r²SCAN+rVV10."}], "rate_constants": {"about": "log₁₀ of rates in s⁻¹ over one saddle at one site, by harmonic transition-state theory. Each takes its method's energies, and r²SCAN+rVV10's quantum vibrations of the atoms that the zero-point terms cover, with those under 50 cm⁻¹ raised to that. The spread is that of the methods with dispersion. It isn't the whole error, since tunnelling, other paths, anharmonic motion and the other atoms' entropy are left out. None is given where a barrier is too low for the theory, or from a molecule that the method binds by under 3kT. They haven't been checked against measurements, and aren't rates of growth or etching.", "tables": [{"of": "From intermediate 1 over saddle 2. The products lie above this saddle, so the whole step can be far slower.", "rates": [{"celsius": 100, "log10_per_second": {"r²SCAN+rVV10": 11.1, "HSE06-D3(BJ)": 11.1, "rev-vdW-DF2": 11.0, "RPBE": null}, "spread_in_decades": 0.1}, {"celsius": 200, "log10_per_second": {"r²SCAN+rVV10": 11.4, "HSE06-D3(BJ)": 11.5, "rev-vdW-DF2": 11.4, "RPBE": null}, "spread_in_decades": 0.1}, {"celsius": 300, "log10_per_second": {"r²SCAN+rVV10": 11.7, "HSE06-D3(BJ)": 11.7, "rev-vdW-DF2": 11.6, "RPBE": null}, "spread_in_decades": 0.1}, {"celsius": 400, "log10_per_second": {"r²SCAN+rVV10": 11.8, "HSE06-D3(BJ)": 11.9, "rev-vdW-DF2": 11.8, "RPBE": null}, "spread_in_decades": 0.1}]}, {"of": "Backwards from the path's end over saddle 2. The molecule can desorb instead, so this doesn't rank gases by how readily they react.", "rates": [{"celsius": 100, "log10_per_second": {"r²SCAN+rVV10": 6.9, "HSE06-D3(BJ)": 7.3, "rev-vdW-DF2": 7.2, "RPBE": null}, "spread_in_decades": 0.4}, {"celsius": 200, "log10_per_second": {"r²SCAN+rVV10": 8.2, "HSE06-D3(BJ)": 8.5, "rev-vdW-DF2": 8.4, "RPBE": null}, "spread_in_decades": 0.3}, {"celsius": 300, "log10_per_second": {"r²SCAN+rVV10": 9.0, "HSE06-D3(BJ)": 9.3, "rev-vdW-DF2": 9.2, "RPBE": null}, "spread_in_decades": 0.3}, {"celsius": 400, "log10_per_second": {"r²SCAN+rVV10": 9.6, "HSE06-D3(BJ)": 9.8, "rev-vdW-DF2": 9.7, "RPBE": null}, "spread_in_decades": 0.2}]}]}, "states": {"about": "All of these are r²SCAN+rVV10's, unless a key names another method. An atom's number is its place in the cell, and a bonded neighbour is any atom within about 1.3 times the sum of the covalent radii, which at a saddle can be a mere contact. Energies count from the surface before the step, with any arriving gas far away. An imaginary wavenumber is from DFT's curvature along a direction that the optimiser's model gave, so its size is a lower limit. Stiff vibrations are the harmonic ones above 1300 cm⁻¹, of the atoms around the reacting bonds alone. A slab's gap and edges are those of the whole thin slab at its k-points, surface states and underside included, so they aren't the material's own. Where a molecule has no bound empty level, its LUMO is a state of its box. The dipole is the whole cell's, and is positive where its positive end is on top.", "in_order": [{"state": "the surface before the step", "is": "a minimum", "lengths_Å": {"O128–H134": 0.96}, "stiff_vibrations_per_cm": [3813, 3833], "bonded_neighbours_Å": {"O128": "H134 0.96, In108 2.28, In115 2.31, In105 2.43", "O130": "H138 0.96, In115 2.25, In109 2.29", "H134": "O128 0.96"}, "bader_charges_e": {"O128": -1.26, "O130": -1.25, "H134": 0.57}, "gap_eV": {"r²SCAN+rVV10": 1.77, "HSE06-D3(BJ)": 2.74}, "band_edges_from_the_vacuum_eV": {"r²SCAN+rVV10": {"highest_filled": -5.77, "lowest_empty": -4.0}, "HSE06-D3(BJ)": {"highest_filled": -6.43, "lowest_empty": -3.69}}, "dipole_e_Å": 0.02}, {"state": "the arriving gas", "is": "a molecule of SnC₇H₂₁N₃", "lengths_Å": {"Sn139–N145": 2.04}, "bonded_neighbours_Å": {"Sn139": "N163 2.03, N145 2.04, N154 2.04, C140 2.14", "N145": "C146 1.45, C144 1.45, Sn139 2.04"}, "bader_charges_e": {"Sn139": 2.01, "N145": -1.24}, "homo_lumo_gap_eV": {"r²SCAN+rVV10": 3.96, "HSE06-D3(BJ)": 4.55}}, {"state": "the path's start", "is": "a minimum", "energy_eV": -1.75, "lengths_Å": {"H134–N145": 1.56, "Sn139–O130": 4.25, "O128–H134": 1.04, "Sn139–N145": 2.15}, "stiff_vibrations_per_cm": [2374, 3880], "bonded_neighbours_Å": {"O128": "H134 1.04, In108 2.22, In115 2.25, In105 2.32", "O130": "H138 0.96, In115 2.22, In109 2.28", "H134": "O128 1.04", "Sn139": "N154 2.11, N145 2.15, N163 2.17, O119 2.20, C140 2.21", "N145": "C146 1.47, C144 1.47, Sn139 2.15"}, "bader_charges_e": {"O128": -1.31, "O130": -1.23, "H134": 0.6, "Sn139": 2.07, "N145": -1.18, "sum over the atoms from the gas": 0.08}, "gap_eV": {"r²SCAN+rVV10": 1.41, "HSE06-D3(BJ)": 2.25}, "dipole_e_Å": 0.25, "other_bonds_since_the_reactants": "In104–N163 and O119–Sn139 formed"}, {"state": "saddle 1", "is": "a saddle", "energy_eV": -1.72, "lengths_Å": {"H134–N145": 1.3, "Sn139–O130": 4.15, "O128–H134": 1.19, "Sn139–N145": 2.2}, "angles_deg": {"O128–H134–N145": 179, "Sn139–N145–H134": 120, "N145–Sn139–O130": 64}, "imaginary_wavenumber_per_cm": 518, "stiff_vibrations_per_cm": [1478, 1535, 3845], "bonded_neighbours_Å": {"O128": "H134 1.19, In108 2.21, In115 2.24, In105 2.27", "O130": "H138 0.96, In115 2.23, In109 2.31", "H134": "O128 1.19, N145 1.30", "Sn139": "N154 2.11, N163 2.16, N145 2.20, O119 2.16, C140 2.20", "N145": "H134 1.30, C144 1.47, C146 1.47, Sn139 2.20"}, "bader_charges_e": {"O128": -1.29, "O130": -1.22, "H134": 0.57, "Sn139": 2.07, "N145": -1.18}, "gap_eV": {"r²SCAN+rVV10": 1.49, "HSE06-D3(BJ)": 2.34}, "dipole_e_Å": 0.34, "other_bonds_since_the_reactants": "In104–N163 and O119–Sn139 formed"}, {"state": "intermediate 1", "is": "a minimum", "energy_eV": -1.78, "lengths_Å": {"H134–N145": 1.08, "Sn139–O130": 4.15, "O128–H134": 1.51, "Sn139–N145": 2.26}, "stiff_vibrations_per_cm": [1399, 1586, 2322, 3841], "bonded_neighbours_Å": {"O128": "In108 2.16, In115 2.21, In105 2.22", "O130": "H138 0.96, In115 2.26, In109 2.31", "H134": "N145 1.08", "Sn139": "N154 2.09, N163 2.16, N145 2.26, O119 2.12, C140 2.20", "N145": "H134 1.08, C144 1.48, C146 1.48, Sn139 2.26"}, "bader_charges_e": {"O128": -1.28, "O130": -1.22, "H134": 0.52, "Sn139": 2.08, "N145": -1.18}, "gap_eV": {"r²SCAN+rVV10": 1.53, "HSE06-D3(BJ)": 2.4}, "dipole_e_Å": 0.49, "other_bonds_since_the_reactants": "In104–N163 and O119–Sn139 formed"}, {"state": "saddle 2", "is": "a saddle", "energy_eV": -1.66, "lengths_Å": {"H134–N145": 1.07, "Sn139–O130": 3.69, "O128–H134": 1.54, "Sn139–N145": 2.26}, "angles_deg": {"O128–H134–N145": 172, "Sn139–N145–H134": 112, "N145–Sn139–O130": 62}, "imaginary_wavenumber_per_cm": 75, "stiff_vibrations_per_cm": [1398, 1566, 2469, 3803], "bonded_neighbours_Å": {"O128": "In108 2.13, In105 2.20, In115 2.22", "O130": "H138 0.96, In115 2.13", "H134": "N145 1.07", "Sn139": "N154 2.10, N163 2.16, N145 2.26, O119 2.13, C140 2.20", "N145": "H134 1.07, C144 1.48, C146 1.48, Sn139 2.26"}, "bader_charges_e": {"O128": -1.28, "O130": -1.2, "H134": 0.52, "Sn139": 2.08, "N145": -1.17}, "gap_eV": {"r²SCAN+rVV10": 1.45, "HSE06-D3(BJ)": 2.31}, "dipole_e_Å": 0.33, "other_bonds_since_the_reactants": "In104–N163 and O119–Sn139 formed, and In109–O130 parted"}, {"state": "the path's end", "is": "a minimum", "energy_eV": -2.13, "lengths_Å": {"H134–N145": 1.06, "Sn139–O130": 2.31, "O128–H134": 1.6, "Sn139–N145": 2.33}, "stiff_vibrations_per_cm": [1392, 1554, 2723, 3801], "bonded_neighbours_Å": {"O128": "In108 2.10, In115 2.18, In105 2.20", "O130": "H138 0.96, In115 2.29, Sn139 2.31", "H134": "N145 1.06", "Sn139": "N154 2.10, N163 2.23, N145 2.33, O119 2.19, O130 2.31, C140 2.20", "N145": "H134 1.06, C144 1.47, C146 1.47, Sn139 2.33"}, "bader_charges_e": {"O128": -1.27, "O130": -1.24, "H134": 0.5, "Sn139": 2.18, "N145": -1.16}, "gap_eV": {"r²SCAN+rVV10": 0.56, "HSE06-D3(BJ)": 1.46}, "dipole_e_Å": 0.12, "other_bonds_since_the_reactants": "In104–N163 and O119–Sn139 formed, and In109–O130 parted"}, {"state": "the surface after the step", "is": "a minimum", "lengths_Å": {"Sn139–O130": 2.55}, "stiff_vibrations_per_cm": [3797], "bonded_neighbours_Å": {"O128": "In108 2.09, In105 2.16, In115 2.18", "O130": "H138 0.96, In115 2.20, Sn139 2.55", "Sn139": "O119 2.03, O130 2.55, N154 2.10, N163 2.12, C140 2.14"}, "bader_charges_e": {"O128": -1.26, "O130": -1.24, "Sn139": 2.03}, "gap_eV": {"r²SCAN+rVV10": 1.1, "HSE06-D3(BJ)": 1.98}, "band_edges_from_the_vacuum_eV": {"r²SCAN+rVV10": {"highest_filled": -4.86, "lowest_empty": -3.76}, "HSE06-D3(BJ)": {"highest_filled": -5.46, "lowest_empty": -3.48}}, "dipole_e_Å": 0.21, "other_bonds_since_the_reactants": "In104–N163 and O119–Sn139 formed, and In109–O130 parted"}, {"state": "the leaving gas", "is": "a molecule of C₂H₇N", "lengths_Å": {"H134–N145": 1.01}, "stiff_vibrations_per_cm": [1477, 3516], "bonded_neighbours_Å": {"H134": "N145 1.01", "N145": "H134 1.01, C146 1.45, C144 1.45"}, "bader_charges_e": {"H134": 0.34, "N145": -1.03}, "homo_lumo_gap_eV": {"r²SCAN+rVV10": 5.14, "HSE06-D3(BJ)": 5.59}}]}, "structures": {"about": "Positions in Å of the reacting groups and the atoms that hold them, with the vacuum along +z. The slab is periodic in its plane, so two bonded atoms may be printed a cell apart. The minima and saddles are r²SCAN+rVV10's.", "the path's start": "In104 2.00 9.07 14.10; In105 5.35 9.47 14.10; In108 7.13 12.38 14.22; In109 0.16 12.44 14.30; In115 3.69 12.58 14.42; O119 3.80 8.22 15.08; O128 5.43 11.45 15.31; O130 1.93 12.12 15.70; H134 5.18 10.95 16.18; H138 1.93 11.26 16.13; Sn139 3.37 8.42 17.22; C140 2.72 8.52 19.33; H141 1.97 7.75 19.53; H142 2.29 9.49 19.57; H143 3.57 8.34 19.99; C144 6.05 9.66 17.91; N145 4.74 10.08 17.39; C146 4.21 11.14 18.26; H147 5.99 9.21 18.91; H148 6.52 8.97 17.21; H149 6.69 10.55 18.00; H150 4.13 10.85 19.31; H151 3.23 11.49 17.91; H152 4.88 12.01 18.21; C153 5.44 6.34 17.47; N154 3.99 6.41 17.23; C155 3.34 5.59 18.25; H156 5.97 6.98 16.76; H157 5.79 5.32 17.33; H158 5.71 6.66 18.49; H159 3.64 5.86 19.27; H160 2.26 5.67 18.19; H161 3.63 4.54 18.10; C162 0.59 9.80 17.20; N163 1.37 8.80 16.45; C164 0.63 7.53 16.60; H165 1.17 10.66 17.51; H166 -0.26 10.16 16.60; H167 0.18 9.36 18.12; H168 1.17 6.69 16.16; H169 0.43 7.30 17.65; H170 -0.36 7.62 16.12", "saddle 1": "In104 1.99 9.06 14.07; In105 5.36 9.49 14.09; In108 7.10 12.37 14.24; In109 0.16 12.44 14.30; In115 3.70 12.57 14.43; O119 3.79 8.24 15.08; O128 5.42 11.42 15.30; O130 1.94 12.07 15.72; H134 5.08 10.82 16.27; H138 1.94 11.14 15.93; Sn139 3.36 8.46 17.19; C140 2.77 8.63 19.31; H141 2.04 7.85 19.54; H142 2.34 9.60 19.52; H143 3.64 8.48 19.95; C144 6.04 9.74 17.88; N145 4.74 10.17 17.34; C146 4.20 11.25 18.18; H147 5.95 9.27 18.86; H148 6.52 9.06 17.18; H149 6.68 10.63 18.00; H150 4.11 10.96 19.23; H151 3.22 11.58 17.81; H152 4.87 12.11 18.12; C153 5.43 6.39 17.47; N154 3.98 6.45 17.23; C155 3.33 5.64 18.26; H156 5.96 7.02 16.75; H157 5.79 5.36 17.34; H158 5.69 6.71 18.49; H159 3.63 5.93 19.28; H160 2.24 5.71 18.20; H161 3.63 4.59 18.14; C162 0.55 9.79 17.20; N163 1.35 8.80 16.45; C164 0.63 7.52 16.60; H165 1.09 10.71 17.40; H166 -0.35 10.06 16.63; H167 0.23 9.38 18.16; H168 1.18 6.68 16.18; H169 0.43 7.31 17.66; H170 -0.36 7.59 16.12", "saddle 2": "In104 1.99 9.06 14.06; In105 5.37 9.54 14.10; In108 7.10 12.36 14.23; In109 0.02 12.50 14.21; In115 3.76 12.56 14.49; O119 3.79 8.28 15.11; O128 5.50 11.40 15.25; O130 2.40 11.89 16.00; H134 5.01 10.65 16.51; H138 2.01 11.14 15.55; Sn139 3.28 8.51 17.17; C140 2.66 8.76 19.26; H141 1.89 8.02 19.48; H142 2.26 9.75 19.44; H143 3.51 8.58 19.92; C144 6.12 9.64 17.89; N145 4.81 10.15 17.44; C146 4.34 11.22 18.34; H147 6.01 9.10 18.83; H148 6.54 8.99 17.12; H149 6.79 10.49 18.05; H150 4.29 10.87 19.36; H151 3.37 11.58 18.00; H152 5.06 12.05 18.28; C153 5.33 6.39 17.51; N154 3.88 6.49 17.28; C155 3.21 5.72 18.32; H156 5.87 6.99 16.79; H157 5.65 5.35 17.39; H158 5.61 6.71 18.53; H159 3.49 6.03 19.34; H160 2.12 5.79 18.24; H161 3.50 4.66 18.24; C162 0.48 9.82 17.06; N163 1.28 8.79 16.38; C164 0.56 7.52 16.58; H165 1.02 10.77 17.12; H166 -0.45 9.99 16.51; H167 0.22 9.50 18.07; H168 1.11 6.66 16.20; H169 0.35 7.36 17.65; H170 -0.43 7.57 16.10", "the path's end": "In104 1.96 9.16 14.11; In105 5.37 9.52 14.11; In108 7.13 12.36 14.20; In109 -0.09 12.51 14.16; In115 3.80 12.47 14.50; O119 3.77 8.38 15.15; O128 5.56 11.41 15.22; O130 2.86 11.13 16.10; H134 5.40 10.62 16.60; H138 2.33 11.61 16.74; Sn139 3.17 9.09 17.14; C140 2.39 9.87 19.04; H141 1.47 9.34 19.30; H142 2.18 10.94 19.02; H143 3.12 9.66 19.82; C144 6.35 9.36 17.95; N145 5.20 10.17 17.54; C146 5.05 11.33 18.43; H147 6.13 8.86 18.90; H148 6.58 8.63 17.18; H149 7.22 10.01 18.11; H150 4.88 11.01 19.46; H151 4.22 11.95 18.10; H152 5.96 11.93 18.40; C153 4.84 6.50 17.62; N154 3.55 7.13 17.78; C155 2.96 6.72 19.04; H156 5.34 6.87 16.73; H157 4.74 5.41 17.51; H158 5.51 6.66 18.49; H159 3.56 6.99 19.92; H160 1.96 7.14 19.18; H161 2.86 5.62 19.07; C162 0.17 9.82 16.72; N163 1.14 8.83 16.26; C164 0.58 7.52 16.60; H165 0.45 10.83 16.41; H166 -0.82 9.62 16.30; H167 0.05 9.81 17.81; H168 1.26 6.71 16.35; H169 0.34 7.45 17.67; H170 -0.39 7.38 16.09"}, "notes_on_the_results": {"doubts": ["One of the potential's lowest adsorbed complexes reacted as DFT relaxed it, by this step or another, so there may be a way with no barrier, or a deeper well before the saddle.", "At saddle 2 none of the step's own bonds is clearly forming or breaking: each is either well beyond a bond's length or little changed by the unstable mode, in which O130 moves most. So it's either a very loose saddle or that of another motion on the way, such as a group's turning. Values that rest on it are this path's, and a better path may lie lower.", "This path's product lies 0.7 eV above the lowest that was found in r²SCAN+rVV10, so the rise to it is this path's alone, and the step's may be far lower."]}, "run_times": ["search for the step's paths with the learned potential PET-MAD and D3(BJ) (170 atoms): 9,080 s on 16 vCPUs (AMD EPYC).", "first guesses at the step's saddles with the learned potential PET-MAD and D3(BJ) (170 atoms): 870 s on 16 vCPUs (AMD EPYC).", "searches for saddles and their ends with a learned potential, and not DFT, 3 runs (170 atoms): 23 to 430 s each on one shared H100.", "turning groups about their bonds, with no energies: 3 s on 4 vCPUs (Intel Xeon).", "relaxations with a learned potential, and not DFT, 2 runs (160 to 170 atoms): 45 to 66 s each on one shared H100.", "checks of the proposed structures with the learned potential PET-MAD and D3(BJ), 2 runs (170 atoms): 63 to 954 s each on 8 vCPUs (AMD EPYC, Intel Xeon).", "r²SCAN+rVV10 relaxation in our DFT code, with the learned potential PET-MAD choosing the steps, 10 runs (138 to 170 atoms): 40 to 651 s each on 16 vCPUs (AMD EPYC, Intel Xeon).", "r²SCAN+rVV10 single point in our DFT code, with a search for lower electronic states, 15 runs (138 to 170 atoms): 111 to 411 s each on 16 vCPUs (AMD EPYC, Intel Xeon, Intel Xeon 6975P-C).", "r²SCAN+rVV10 relaxation of a molecule in our DFT code, with the learned potential PET-MAD choosing the steps (32 atoms): 41 s on 16 vCPUs (Intel Xeon).", "r²SCAN+rVV10 single point of a molecule in our DFT code, with a search for lower electronic states (32 atoms): 67 s on 16 vCPUs (Intel Xeon).", "r²SCAN+rVV10 search for saddles and their ends in our DFT code, with the learned potential PET-MAD choosing the steps (170 atoms): 9,289 s on 16 vCPUs (AMD EPYC).", "search for the lowest product with the learned potential PET-MAD and D3(BJ) (170 atoms): 661 s on 16 vCPUs (Intel Xeon).", "r²SCAN+rVV10 relaxation of a molecule in our DFT code, with the learned potential PET-MAD choosing the steps, 2 runs (10 atoms): 26 to 34 s each on 8 vCPUs (AMD EPYC).", "r²SCAN+rVV10 single point of a molecule in our DFT code, with a search for lower electronic states, 2 runs (10 atoms): 25 to 58 s each on 8 vCPUs (AMD EPYC, Intel Xeon).", "rev-vdW-DF2 single point in our DFT code, with a search for lower electronic states, 2 runs (138 to 160 atoms): 73 to 333 s each on 16 vCPUs (AMD EPYC, Intel Xeon).", "RPBE single point in our DFT code, with a search for lower electronic states, 2 runs (138 to 160 atoms): 128 to 178 s each on 16 vCPUs (Intel Xeon).", "HSE06-D3(BJ) single point in our DFT code, with a search for lower electronic states (160 atoms): 22 s on one H100.", "ωB97M-V single point in our DFT code, with a search for lower electronic states (160 atoms): 46 s on one H100.", "rev-vdW-DF2 single point of a molecule in our DFT code, with a search for lower electronic states (32 atoms): 23 s on 16 vCPUs (AMD EPYC).", "RPBE single point of a molecule in our DFT code, with a search for lower electronic states (32 atoms): 79 s on 16 vCPUs (Intel Xeon).", "HSE06-D3(BJ) single point of a molecule in our DFT code, with a search for lower electronic states (32 atoms): 16 s on one H100.", "rev-vdW-DF2 single point of a molecule in our DFT code, with a search for lower electronic states (10 atoms): 22 s on 8 vCPUs (AMD EPYC).", "RPBE single point of a molecule in our DFT code, with a search for lower electronic states (10 atoms): 9 s on 8 vCPUs (AMD EPYC 9755).", "HSE06-D3(BJ) single point of a molecule in our DFT code, with a search for lower electronic states (10 atoms): 20 s on 8 vCPUs (AMD EPYC 9755).", "HSE06-D3(BJ) single point in our DFT code, with a search for lower electronic states (138 atoms): 16 s on one H200.", "rev-vdW-DF2 single points on 6 structures in our DFT code, with a search for lower electronic states (170 atoms): 559 s on 16 vCPUs (AMD EPYC).", "RPBE single points on 6 structures in our DFT code, with a search for lower electronic states (170 atoms): 832 s on 16 vCPUs (Intel Xeon).", "HSE06-D3(BJ) single points on 6 structures in our DFT code, with a search for lower electronic states (170 atoms): 174 s on one H100.", "r²SCAN+rVV10 force constants by finite differences in our DFT code, 8 runs (32 to 170 atoms): 503 to 3,659 s each on 16 vCPUs (AMD EPYC, Intel Xeon).", "r²SCAN+rVV10 force constants by finite differences in our DFT code (10 atoms): 95 s on 8 vCPUs (AMD EPYC 9755)."]}